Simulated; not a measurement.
{"formula": "ZrSi2", "space_group": "Cmcm", "property": "relaxed structure and ground state", "method": {"name": "rVV10", "program": "VASP 6.6.1", "in_general": "The crystal is relaxed with density functional theory in VASP, a plane-wave PAW code, using rVV10, a nonlocal van der Waals functional, with spin. DFT starts from a learned potential's guess (PET-MAD or PET-OMat) where that lies near the starting structure, and from the starting structure too where the guess goes far. A few collinear magnetic orders are tried wherever a moment survives, and the relaxation keeps the starting symmetry unless such an order lowers it. All this is at 0 K, for perfectly ordered crystals, without zero-point energy, spin–orbit coupling or a Hubbard U. VASP gives the energies, forces and stresses, and our own optimiser moves the atoms and the cell, with the stress corrected for the finite cutoff."}, "values": {"volume_Å3_per_atom": 17.11, "density_g_per_cm3": 4.77, "formation_energy_eV_per_atom": -0.54, "band_gap_eV": 0.0, "magnetic_order": "none"}, "structure": {"cell": {"a": 3.718, "b": 14.964, "c": 3.691}, "sites": [["Zr", "4c", 0, 0.1059, 0.25], ["Si", "4c", 0, 0.4477, 0.25], ["Si", "4c", 0, 0.7497, 0.25]], "relaxed_in": "rVV10", "starting_structure": "a measured one from the Crystallography Open Database", "before_relaxation": {"space_group": "Cmcm", "cell": {"a": 3.706, "b": 14.735, "c": 3.672}, "sites": [["Zr", "4c", 0, 0.1054, 0.25], ["Si", "4c", 0, 0.4478, 0.25], ["Si", "4c", 0, 0.7504, 0.25]]}}, "measured": ["Measured at an unlisted temperature: a = 3.706 Å, b = 14.735 Å and c = 3.672 Å (Zatorska et al., Journal of Alloys and Compounds 346, 154, 2002; COD 1532424). The relaxed volume is 2.4% larger. In the measured cell, the relaxed fractional coordinates put every atom within 0.01 Å of its measured place."], "notes_on_the_results": {"notes": ["Relaxed ZrSi₂: space group Cmcm, 6 atoms in the primitive cell, 17.11 Å³ per atom, 4.77 g/cm³", "Neighbours: Zr has 10 Si (4 at 2.74, 4 at 2.84 and 2 at 3.01 Å) and 6 Zr (2 at 3.67, 2 at 3.69 and 2 at 3.72 Å). Si1 has 2 Si at 2.42 Å (99° apart) and 6 Zr (4 at 2.74 and 2 at 3.01 Å). Si2 has 4 Si at 2.62 Å and 4 Zr at 2.84 Å.", "Formation energy: −0.540 eV per atom, from hcp Zr (space group P6_3/mmc) and Si (space group Fd-3m).", "Magnetism: no moments. No lower state came from starting with parallel spins.", "Band gap (rVV10): none, so it is a metal. Its electrons could fill whole bands, but these overlap the next by at least 0.89 eV. The density of states at the Fermi level, averaged over about 0.1 eV, is 0.26 per eV per atom."]}, "run_times": {"this_calculation": ["VASP, rVV10 single point, 4 runs (6 atoms): from 23 s (448 k-points) to 50 s (280 k-points, spin-polarised, light settings) on 16 vCPUs (AMD EPYC), summing to 2.2 min.", "The learned potential PET-OMat, finite-difference Hessian to precondition DFT's relaxation, 2 runs (6 atoms): 10 to 13 s each on 4 vCPUs (Intel Xeon).", "VASP, rVV10 relaxation, 2 runs (6 atoms): 91 s (216 k-points, 4 steps) and 2.2 min (448 k-points, 3 steps) on 16 vCPUs.", "VASP, rVV10 single point with band energies (6 atoms, 448 k-points, bands at 200 k-points): 72 s on 16 vCPUs (Intel Xeon).", "Together these used 1.9 vCPU-hours."]}}